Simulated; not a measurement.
{"material": "amorphous Nb₀.₈Ga₀.₂O₂.₃ on Si", "family": "amorphous insulators on silicon, germanium and other cubic channels", "design": {"channel": "Si", "host": "Nb", "guest": "Ga", "share": 0.2, "nitrogen": 0}, "what": "one cell of amorphous Nb₀.₈Ga₀.₂O₂.₃", "formula": "Ga6Nb24O69", "method": "Quenched from the melt with the learned potential PET-MAD, which also gave the vibrations, and relaxed with its cell in r²SCAN (our DFT code). The gap with vibrations is from one snapshot, so its difference from the gap at rest is noisy. A gap is at Γ. It passes over one filled level for every 20 anions, and up to as many empty ones that are spread over fewer than ten atoms. The number of empty levels that are passed over is 0 in r²SCAN, 0 in HSE06, and in dielectric-dependent PBE0 0 at rest and 1 in the snapshot. So those four gaps may not all end on the same level. With no empty level passed over in each, and the same filled ones, the gaps would be 3.39, 4.44, 5.41 and 5.03 eV. Our DFT code is version 0.2.0, and VASP is version 6.6.1, in our patched build r10. PET-MAD gives forces in two ways, as the gradient of its energy and by a quicker direct prediction, which needn't agree with it. This cell was quenched with the gradient, and the glasses in the method's own check against measurements with the direct forces. The optical permittivity is from r²SCAN in VASP.", "check_against_measurements": {"summary": "This method failed its check, against internal photoemission from one group on 12 channels and photoemission from seven groups on silicon. Between channels, a change in the insulator's conduction edge over the channel's valence edge was 0.68 eV off (root mean square), where 0.5 was allowed and predicting no change gives 0.70. A change of insulator was 0.69 eV off for electrons, against 0.64, and 0.87 for holes, against 0.92. Without silica, both were about twice as far off as predicting no change. Against internal photoemission, the conduction edges of insulators other than silica lay 0.5 eV too low on silicon, on average, and 0.5 eV too high on germanium. Barriers for holes were 0.7 eV too high on average, and Al₂O₃'s and HfO₂'s on silicon 0.9 to 2.3 eV too high. Nine of the alloy channels weren't compared, SiGe among them. The channel's gap, which the barrier for electrons subtracts, is unchecked, as are the density, the permittivity and the bonds.", "properties": {}}, "caveats": ["By our own rule, a cell is partly crystallised if its cations' strongest Bragg peak is over half a perfect crystal's. Glassy ones have 0.15 to 0.4 of it, and some lie between.", "The hybrid's gaps of these glasses can miss those of real films by about 2 eV either way. Silica's is 9.9 eV against a measured 8.9 (Afanas'ev and Stesmans, 2000)."], "quench_ps": 14.1, "partly_crystallised": false, "density_g_cm3": 3.793, "optical_permittivity_zz": 3.684, "gap_ev": {"r2scan": 3.393, "hse06": 4.442, "dielectric_dependent_pbe0": 5.406, "dielectric_dependent_pbe0_with_vibrations": 5.203}, "cations": {"Ga": {"anions_around": 4.167, "median_bond_angstrom": 1.846}, "Nb": {"anions_around": 5.208, "median_bond_angstrom": 1.947}}, "largest_force_left_ev_angstrom": 0.04, "structure_from_learned_potential": {"lattice_angstrom": [[11.851, 0.0, 0.0], [0.0, 11.851, 0.0], [0.0, 0.0, 11.851]], "sites_fractional": [["Ga", 0.736, 0.1572, 0.2373], ["Nb", 0.055, 0.0489, 0.714], ["Ga", 0.9632, 0.291, 0.1148], ["Nb", 0.4843, 0.9948, 0.1453], ["Nb", 0.3924, 0.2865, 0.9225], ["O", 0.6028, 0.0659, 0.2108], ["O", 0.7813, 0.4811, 0.5787], ["Nb", 0.8113, 0.1224, 0.5293], ["O", 0.9662, 0.8531, 0.2827], ["O", 0.0685, 0.2047, 0.7027], ["O", 0.8257, 0.0277, 0.202], ["O", 0.7495, 0.1948, 0.3931], ["O", 0.3391, 0.5493, 0.6287], ["Nb", 0.6317, 0.9946, 0.8722], ["O", 0.6688, 0.4372, 0.9646], ["O", 0.1397, 0.7637, 0.9298], ["O", 0.5332, 0.2433, 0.9763], ["O", 0.8266, 0.5269, 0.8144], ["O", 0.7118, 0.0096, 0.5712], ["O", 0.6648, 0.8861, 0.765], ["O", 0.9526, 0.8913, 0.0344], ["O", 0.0105, 0.4229, 0.184], ["Ga", 0.9582, 0.0803, 0.269], ["O", 0.2481, 0.759, 0.6537], ["Nb", 0.3044, 0.4247, 0.202], ["O", 0.7937, 0.5884, 0.0801], ["Nb", 0.525, 0.5483, 0.3402], ["Nb", 0.8646, 0.5782, 0.6743], ["O", 0.3597, 0.0836, 0.157], ["O", 0.0826, 0.3478, 0.439], ["O", 0.2295, 0.5181, 0.0711], ["O", 0.9954, 0.4568, 0.6483], ["O", 0.5705, 0.7996, 0.5449], ["O", 0.6189, 0.6706, 0.298], ["O", 0.0662, 0.6852, 0.1222], ["Nb", 0.5852, 0.372, 0.0812], ["Nb", 0.0344, 0.4576, 0.3306], ["O", 0.0139, 0.6163, 0.3591], ["O", 0.5462, 0.6852, 0.0447], ["O", 0.1851, 0.9875, 0.0336], ["Nb", 0.8277, 0.4837, 0.9706], ["O", 0.9081, 0.2561, 0.5537], ["O", 0.0768, 0.8456, 0.4845], ["O", 0.3521, 0.7989, 0.4698], ["Nb", 0.6568, 0.6728, 0.137], ["Nb", 0.0688, 0.7367, 0.2674], ["Nb", 0.3523, 0.4029, 0.6838], ["O", 0.7563, 0.0099, 0.9606], ["Nb", 0.4175, 0.6911, 0.5946], ["O", 0.7236, 0.8156, 0.1219], ["O", 0.1727, 0.5904, 0.8312], ["Nb", 0.5427, 0.2074, 0.6543], ["O", 0.0793, 0.214, 0.0542], ["O", 0.3946, 0.6237, 0.2811], ["O", 0.9178, 0.0441, 0.4175], ["O", 0.9938, 0.5268, 0.9674], ["O", 0.4499, 0.867, 0.228], ["Nb", 0.2225, 0.906, 0.5085], ["Nb", 0.0556, 0.3284, 0.5956], ["O", 0.1878, 0.0067, 0.6331], ["O", 0.6728, 0.2785, 0.1654], ["O", 0.351, 0.4263, 0.8411], ["O", 0.4156, 0.3911, 0.0678], ["O", 0.5945, 0.4997, 0.178], ["O", 0.1053, 0.076, 0.2317], ["Ga", 0.9367, 0.8885, 0.4344], ["O", 0.414, 0.2375, 0.7674], ["Nb", 0.1273, 0.5992, 0.9901], ["O", 0.4732, 0.7188, 0.7244], ["O", 0.0028, 0.6723, 0.6824], ["O", 0.6104, 0.12, 0.7836], ["O", 0.8126, 0.8261, 0.4906], ["O", 0.0729, 0.8785, 0.7762], ["O", 0.8986, 0.2199, 0.2327], ["O", 0.8671, 0.3393, 0.0071], ["O", 0.25, 0.002, 0.4051], ["O", 0.0299, 0.055, 0.8724], ["O", 0.4848, 0.3576, 0.6083], ["Nb", 0.1333, 0.725, 0.7529], ["Ga", 0.8113, 0.9311, 0.0852], ["Ga", 0.3658, 0.7713, 0.3121], ["O", 0.1929, 0.4886, 0.2991], ["O", 0.2825, 0.1962, 0.9732], ["O", 0.4245, 0.4133, 0.2997], ["O", 0.7699, 0.7013, 0.6664], ["O", 0.2467, 0.2819, 0.1956], ["O", 0.6968, 0.2436, 0.5896], ["O", 0.4803, 0.1112, 0.5681], ["Nb", 0.7003, 0.8417, 0.6029], ["Nb", 0.0754, 0.9198, 0.9486], ["O", 0.5184, 0.9703, 0.9849], ["Nb", 0.198, 0.1366, 0.1197], ["O", 0.6351, 0.4218, 0.3991], ["Nb", 0.7573, 0.3657, 0.4671], ["O", 0.5036, 0.5938, 0.4895], ["O", 0.2184, 0.3445, 0.6281], ["O", 0.2126, 0.7866, 0.2861], ["O", 0.922, 0.0372, 0.6358], ["O", 0.8751, 0.4195, 0.3796]]}, "structure_after_r2scan": {"lattice_angstrom": [[11.783, -0.053, 0.092], [-0.053, 11.788, -0.2], [0.092, -0.2, 11.829]], "sites_fractional": [["Ga", 0.7322, 0.1568, 0.2403], ["Nb", 0.0589, 0.0377, 0.7015], ["Ga", 0.96, 0.2907, 0.1161], ["Nb", 0.481, 0.9926, 0.1455], ["Nb", 0.3923, 0.2865, 0.9289], ["O", 0.6002, 0.0638, 0.2133], ["O", 0.773, 0.4631, 0.6001], ["Nb", 0.8066, 0.1189, 0.5363], ["O", 0.96, 0.8567, 0.2633], ["O", 0.0842, 0.1916, 0.6758], ["O", 0.8273, 0.033, 0.1956], ["O", 0.7426, 0.1968, 0.3975], ["O", 0.3652, 0.5599, 0.6621], ["Nb", 0.6277, 0.9904, 0.8715], ["O", 0.6763, 0.4377, 0.9708], ["O", 0.1519, 0.7687, 0.9183], ["O", 0.5362, 0.2434, 0.9743], ["O", 0.824, 0.5478, 0.8304], ["O", 0.7083, 0.0006, 0.5699], ["O", 0.67, 0.88, 0.7638], ["O", 0.9478, 0.8916, 0.0152], ["O", 0.01, 0.4248, 0.1865], ["Ga", 0.9558, 0.0888, 0.2699], ["O", 0.2377, 0.7458, 0.6279], ["Nb", 0.308, 0.4391, 0.2053], ["O", 0.7967, 0.5921, 0.0975], ["Nb", 0.5245, 0.5363, 0.3434], ["Nb", 0.8614, 0.5693, 0.6823], ["O", 0.3584, 0.0849, 0.1624], ["O", 0.0836, 0.358, 0.4421], ["O", 0.2342, 0.5204, 0.0696], ["O", 0.9877, 0.4463, 0.6656], ["O", 0.5723, 0.7799, 0.5496], ["O", 0.5908, 0.6813, 0.3007], ["O", 0.0964, 0.7041, 0.1233], ["Nb", 0.5901, 0.3702, 0.0831], ["Nb", 0.0343, 0.4654, 0.3317], ["O", 0.0049, 0.6252, 0.3475], ["O", 0.548, 0.6715, 0.0458], ["O", 0.18, 0.988, 0.0422], ["Nb", 0.8343, 0.4927, 0.981], ["O", 0.9087, 0.2536, 0.5522], ["O", 0.0673, 0.84, 0.4495], ["O", 0.3674, 0.7968, 0.461], ["Nb", 0.6515, 0.6756, 0.1455], ["Nb", 0.0728, 0.7485, 0.2719], ["Nb", 0.3568, 0.4091, 0.6971], ["O", 0.7509, 0.0115, 0.9603], ["Nb", 0.4131, 0.7059, 0.6001], ["O", 0.7172, 0.8192, 0.1218], ["O", 0.174, 0.5887, 0.8241], ["Nb", 0.5372, 0.2029, 0.6586], ["O", 0.0734, 0.204, 0.0597], ["O", 0.3888, 0.6032, 0.2611], ["O", 0.9072, 0.0443, 0.4144], ["O", 0.9998, 0.544, 0.9766], ["O", 0.4464, 0.8591, 0.2156], ["Nb", 0.2245, 0.8909, 0.4754], ["Nb", 0.0583, 0.3276, 0.595], ["O", 0.1783, 0.9795, 0.6114], ["O", 0.6769, 0.2755, 0.1631], ["O", 0.3507, 0.427, 0.8566], ["O", 0.4217, 0.3943, 0.073], ["O", 0.6064, 0.4986, 0.1858], ["O", 0.1067, 0.0869, 0.2467], ["Ga", 0.9241, 0.8883, 0.4173], ["O", 0.4073, 0.2363, 0.7712], ["Nb", 0.1404, 0.607, 0.9872], ["O", 0.4448, 0.7713, 0.7277], ["O", 0.0027, 0.6626, 0.6763], ["O", 0.6034, 0.1125, 0.783], ["O", 0.8065, 0.8182, 0.479], ["O", 0.0657, 0.8702, 0.7696], ["O", 0.8954, 0.2282, 0.2393], ["O", 0.8778, 0.3466, 0.004], ["O", 0.2626, 0.004, 0.3982], ["O", 0.0587, 0.0577, 0.8616], ["O", 0.488, 0.3562, 0.6176], ["Nb", 0.1328, 0.7197, 0.7431], ["Ga", 0.8103, 0.9307, 0.0798], ["Ga", 0.3802, 0.7532, 0.3029], ["O", 0.1918, 0.4981, 0.3063], ["O", 0.2826, 0.1957, 0.9814], ["O", 0.4266, 0.4041, 0.3022], ["O", 0.7747, 0.6958, 0.6598], ["O", 0.2424, 0.2953, 0.1934], ["O", 0.6962, 0.2358, 0.5971], ["O", 0.4758, 0.1091, 0.5659], ["Nb", 0.7025, 0.833, 0.6016], ["Nb", 0.0806, 0.9207, 0.9426], ["O", 0.5127, 0.9668, 0.9847], ["Nb", 0.1977, 0.1411, 0.1283], ["O", 0.64, 0.4265, 0.4041], ["Nb", 0.7588, 0.3603, 0.4696], ["O", 0.4843, 0.5884, 0.4846], ["O", 0.219, 0.3647, 0.6356], ["O", 0.2232, 0.7877, 0.3081], ["O", 0.9157, 0.0358, 0.6391], ["O", 0.8768, 0.4269, 0.3927]]}, "run_times": ["r²SCAN and HSE06 on the channel's crystal in our DFT code (8 atoms): 26 s on 16 vCPUs (Intel Xeon).", "melt and quench of the insulator on the channel with PET-MAD, 10 runs (216 atoms): 612 to 1,655 s each on 16 vCPUs (AMD EPYC, Intel Xeon).", "r²SCAN relaxation of the stack in our DFT code, 10 runs (216 atoms): 164 to 648 s each on 16 vCPUs (AMD EPYC, Intel Xeon).", "melt, quench and vibrations of the glass with PET-MAD, on its energy's gradient, 6 runs (99 atoms): 2,576 to 3,995 s each on 4 vCPUs (AMD EPYC).", "r²SCAN relaxation of the glass in our DFT code, 6 runs (99 atoms): 211 to 701 s each on 16 vCPUs (AMD EPYC, Intel Xeon).", "levels of the glass in our DFT code, once with HSE06 and twice with dielectric-dependent PBE0, 6 runs (99 atoms): 217 to 633 s each on 16 vCPUs (AMD EPYC, Intel Xeon)."]}